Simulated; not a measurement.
{"material": "amorphous SiO₂/largely crystalline HfO₂ with an oxide layer of 75% In and 25% Ca", "family": "dipole layers between amorphous silica and largely crystalline hafnia", "design": {"dopant": "Ca", "codopant": "In", "share": 75}, "added_cations_1e14_per_cm2": {"Ca": 1.81, "In": 5.44}, "method": "Learned potentials made this structure. NEP89 quenched the two films, and PET-MAD relaxed them, and then, with every mass set to 25 u, melted the middle of the stack at 5000 K, held it at 3200 K for 4.5 ps, cooled it to 1400 K in 9 ps and then to 100 K, and relaxed it. r²SCAN at 500 eV (PAW, Γ point, dipole correction) then relaxed it for up to 12 steps, towards 0.12 eV/Å. Atoms tagged 0 stayed where the potentials put them, and those tagged 2 moved as one body. The undoped stacks' and crystalline oxides' values were calculated beforehand in the DFT code, with the same PAW files. A threshold shift is the vacuum step of a blank, which is the same stack with a layer of HfO₂, less this stack's.", "check_against_measurements": "This method missed its check: for six elements, differences between mean shifts were 0.32 V off, where 0.25 was allowed and predicting no change gives 0.44. That supports a large change's direction, and not its size. The other quantities are unchecked. No measured shift was compared for Ca. No measured shift was compared for In.", "limits": "There is no silicon channel, gate metal or fixed charge, and the layer was put at the interface by hand. The potentials have no explicit long-range electrostatics. PET-MAD's energies favour large dipoles more than r²SCAN's do, so it probably exaggerates differences between layers. The slab's free faces can set its gap. The melt's height is fixed by an assumed volume for each oxide, which the added thickness mostly repeats.", "note": "This is one small glass. Its step scatters from glass to glass by 0.6 to 1.2 V, depending on the layer, so only the mean of many is a prediction. A state's shares are as the DFT code divides it among the atoms, and another division would give other shares.", "zero_of_the_shifts": "The blank only adds HfO₂ to HfO₂, which should shift nothing, yet its vacuum step lies 0.26 ± 0.05 V from that of the stack with no layer, for an unknown cause. So the zero of these shifts is unsure by about that much, and those from the blank were mostly more negative than the measured ones.", "threshold_shift_of_all_cells_V": {"mean": -0.485, "standard_error": 0.079, "cells": 127, "mean_from_the_stack_with_no_layer": -0.219}, "r2SCAN": {"vacuum_step_hafnia_less_silica_eV": -0.324, "slab_gap_eV": 2.255, "highest_filled_state_shares": {"O": 0.95, "Si": 0.0, "Hf": 0.05, "In": 0.0, "Ca": 0.0}, "lowest_empty_state_shares": {"O": 0.52, "Si": 0.03, "Hf": 0.02, "In": 0.43, "Ca": 0.01}, "threshold_shift_V": -1.264, "largest_force_left_eV_per_angstrom": 0.076, "dopants": {"Ca": {"effective_coordination_number": 5.82, "oxygen_bond_angstrom": 2.426, "share_of_its_oxygens_on_Si": 0.46, "share_of_its_oxygens_on_Hf": 0.69}, "In": {"effective_coordination_number": 4.27, "oxygen_bond_angstrom": 2.084, "share_of_its_oxygens_on_Si": 0.52, "share_of_its_oxygens_on_Hf": 0.52}}, "Si_O_Si_bridges": 41, "oxygens_on_one_Si": 14, "O_O_bonds": 0}, "structure_from_the_learned_potentials": {"cell_angstrom": [10.5, 10.5, 29.0], "elements": "O Si O O Si O O O O O O O Si Si O O Si Si O O Si O O O O O O Si Si O Si Si O Si Si Si O Si O O O Si Si O O O O O Si Si O O Si Si O O O O O O Si O O O O Si O O O O Si O O O O Hf O O Hf O O O O O O O Hf O O O O O O Hf O O O O Hf O O O Hf Hf O O Hf Hf O O O O O O O O Hf O Hf O Hf Hf O Hf O Hf O Hf O Hf Hf O Hf O O Hf O Hf Hf O O Hf O Hf In In O O O In O O In Ca Ca O O O O O In In O", "tags": "1110101000100111000001001001111110110001010111110001001000010100101100101222221122111122212121221122121111222111111212221222212121112121222112111111111111111111111", "positions_angstrom": [[2.154, 5.994, 9.667], [0.147, 7.725, 14.867], [8.64, 1.895, 14.287], [10.174, 3.996, 5.295], [5.737, 2.103, 11.943], [6.128, 1.006, 5.773], [5.778, 1.809, 10.332], [4.032, 7.667, 8.397], [0.287, 7.834, 7.611], [8.171, 8.088, 7.961], [7.154, 9.189, 11.318], [9.475, 1.37, 5.686], [5.433, 10.312, 6.668], [3.157, 4.724, 9.562], [9.474, 8.95, 9.96], [9.086, 0.038, 12.08], [9.619, 8.668, 8.361], [2.504, 10.096, 6.929], [2.319, 4.42, 5.674], [2.261, 8.677, 6.127], [0.765, 8.012, 6.067], [6.723, 7.1, 9.911], [1.303, 0.606, 6.556], [10.314, 9.224, 5.456], [10.038, 4.182, 16.413], [5.412, 8.695, 6.35], [7.575, 3.194, 5.597], [1.896, 6.881, 11.019], [5.978, 8.275, 10.721], [4.474, 5.143, 10.507], [6.8, 4.764, 13.241], [7.08, 1.329, 14.34], [10.244, 4.104, 9.863], [4.936, 7.294, 7.092], [4.461, 5.979, 11.938], [0.807, 3.251, 10.786], [6.409, 2.52, 7.9], [6.594, 1.3, 8.961], [6.242, 6.45, 7.54], [2.336, 3.547, 10.314], [8.523, 5.543, 8.519], [8.481, 10.037, 10.717], [10.264, 0.127, 6.34], [7.958, 0.718, 9.682], [0.629, 1.675, 10.883], [2.894, 6.291, 12.202], [7.755, 5.814, 12.455], [3.85, 9.039, 17.676], [9.132, 2.937, 6.004], [0.816, 5.0, 5.928], [6.099, 10.469, 8.15], [2.454, 8.341, 10.591], [6.217, 2.586, 6.274], [9.75, 4.507, 8.393], [0.389, 6.916, 11.479], [9.269, 3.171, 7.608], [0.504, 5.069, 7.526], [4.152, 6.164, 6.216], [0.719, 6.55, 5.363], [4.827, 9.255, 10.128], [3.755, 4.588, 6.446], [5.256, 7.45, 11.937], [2.544, 9.824, 8.521], [3.454, 4.271, 8.01], [9.982, 6.281, 14.379], [7.463, 6.754, 8.532], [6.711, 3.364, 12.396], [6.451, 0.941, 12.874], [3.888, 0.28, 6.526], [4.923, 3.544, 5.948], [3.432, 8.796, 9.402], [9.679, 10.195, 7.803], [6.474, 9.453, 17.644], [2.779, 2.308, 21.685], [0.053, 2.299, 21.879], [4.183, 7.549, 22.175], [2.811, 0.55, 23.636], [8.063, 0.551, 23.636], [0.086, 4.205, 18.458], [5.036, 7.838, 15.406], [0.047, 5.796, 21.884], [8.057, 4.05, 23.65], [10.282, 7.462, 16.481], [6.834, 3.922, 19.336], [9.134, 7.5, 20.084], [6.935, 5.727, 17.35], [9.43, 4.046, 22.175], [2.807, 4.048, 23.645], [0.372, 0.544, 23.694], [1.121, 9.019, 18.951], [2.77, 5.793, 21.688], [9.831, 2.299, 18.286], [8.02, 5.794, 21.689], [7.705, 5.706, 19.529], [8.03, 2.31, 21.689], [0.053, 9.294, 21.876], [6.753, 0.58, 19.813], [3.721, 7.563, 20.039], [1.52, 2.298, 23.267], [8.06, 7.547, 23.64], [1.992, 3.699, 18.688], [5.618, 7.554, 23.705], [5.77, 7.456, 17.26], [0.056, 0.359, 18.533], [1.226, 6.095, 18.861], [9.331, 4.148, 20.046], [4.183, 4.05, 22.174], [6.772, 2.302, 23.272], [5.299, 9.298, 21.883], [1.156, 1.772, 14.294], [9.276, 0.5, 20.062], [9.084, 9.247, 18.176], [6.622, 7.465, 19.328], [4.124, 4.066, 20.063], [7.61, 7.609, 15.856], [0.368, 7.547, 23.7], [8.593, 5.825, 16.049], [5.623, 0.55, 23.697], [9.435, 7.545, 22.172], [5.616, 4.05, 23.703], [7.56, 9.317, 19.58], [4.189, 0.552, 22.171], [2.808, 7.547, 23.642], [6.767, 5.799, 23.275], [5.304, 2.303, 21.882], [7.884, 2.177, 19.445], [5.296, 5.802, 21.888], [3.042, 9.41, 19.467], [2.777, 9.297, 21.686], [3.17, 5.705, 19.361], [10.376, 7.535, 18.527], [10.279, 0.352, 16.52], [1.519, 9.294, 23.267], [1.717, 7.977, 14.69], [8.029, 9.297, 21.688], [3.314, 2.279, 19.397], [0.365, 4.046, 23.701], [9.44, 0.546, 22.169], [6.77, 9.299, 23.269], [4.098, 0.489, 20.094], [4.445, 2.033, 17.765], [1.516, 5.794, 23.271], [7.192, 1.822, 17.531], [5.669, 0.686, 16.852], [9.78, 5.556, 12.425], [8.685, 9.462, 16.114], [7.063, 10.382, 15.15], [3.96, 0.241, 15.361], [1.906, 0.881, 18.921], [10.255, 1.496, 12.732], [5.979, 2.131, 15.243], [4.324, 6.011, 17.795], [3.243, 8.793, 15.691], [6.692, 8.31, 13.858], [5.81, 3.833, 17.171], [0.296, 3.764, 12.296], [9.695, 8.923, 14.376], [5.228, 5.274, 13.181], [9.214, 5.813, 18.109], [7.37, 4.736, 14.781], [10.102, 2.248, 15.796], [3.199, 1.569, 14.041], [4.199, 2.26, 12.452]]}, "structure_after_r2SCAN": {"cell_angstrom": [10.5, 10.5, 29.0], "elements": "O Si O O Si O O O O O O O Si Si O O Si Si O O Si O O O O O O Si Si O Si Si O Si Si Si O Si O O O Si Si O O O O O Si Si O O Si Si O O O O O O Si O O O O Si O O O O Si O O O O Hf O O Hf O O O O O O O Hf O O O O O O Hf O O O O Hf O O O Hf Hf O O Hf Hf O O O O O O O O Hf O Hf O Hf Hf O Hf O Hf O Hf O Hf Hf O Hf O O Hf O Hf Hf O O Hf O Hf In In O O O In O O In Ca Ca O O O O O In In O", "tags": "1110101000100111000001001001111110110001010111110001001000010100101100101222221122111122212121221122121111222111111212221222212121112121222112111111111111111111111", "positions_angstrom": [[2.171, 5.954, 9.66], [0.228, 7.334, 14.664], [8.718, 1.65, 14.17], [10.174, 3.996, 5.295], [5.741, 2.008, 11.859], [6.128, 1.006, 5.773], [5.686, 1.746, 10.252], [4.032, 7.667, 8.397], [0.287, 7.834, 7.611], [8.171, 8.088, 7.961], [7.178, 9.127, 11.288], [9.475, 1.37, 5.686], [5.433, 10.312, 6.668], [3.163, 4.681, 9.557], [9.49, 8.924, 9.952], [9.151, -0.06, 12.066], [9.619, 8.668, 8.361], [2.504, 10.096, 6.929], [2.319, 4.42, 5.674], [2.261, 8.677, 6.127], [0.765, 8.012, 6.067], [6.71, 7.073, 9.9], [1.303, 0.606, 6.556], [10.314, 9.224, 5.456], [10.204, 3.746, 16.193], [5.412, 8.695, 6.35], [7.575, 3.194, 5.597], [1.91, 6.829, 11.015], [5.967, 8.248, 10.715], [4.49, 5.075, 10.477], [6.832, 4.602, 13.094], [7.187, 1.032, 14.168], [10.25, 4.095, 9.863], [4.936, 7.294, 7.092], [4.488, 5.902, 11.909], [0.825, 3.118, 10.68], [6.409, 2.52, 7.9], [6.594, 1.3, 8.961], [6.242, 6.45, 7.54], [2.345, 3.471, 10.249], [8.523, 5.543, 8.519], [8.489, 10.003, 10.711], [10.264, 0.127, 6.34], [7.947, 0.711, 9.708], [0.619, 1.548, 10.672], [2.927, 6.229, 12.176], [7.763, 5.739, 12.374], [4.098, 8.476, 17.435], [9.132, 2.937, 6.004], [0.816, 5.0, 5.928], [6.099, 10.469, 8.15], [2.443, 8.303, 10.589], [6.217, 2.586, 6.274], [9.75, 4.507, 8.393], [0.399, 6.817, 11.46], [9.269, 3.171, 7.608], [0.504, 5.069, 7.526], [4.152, 6.164, 6.216], [0.719, 6.55, 5.363], [4.81, 9.235, 10.151], [3.755, 4.588, 6.446], [5.271, 7.375, 11.91], [2.544, 9.824, 8.521], [3.454, 4.271, 8.01], [10.135, 5.85, 14.194], [7.463, 6.754, 8.532], [6.726, 3.291, 12.146], [6.537, 0.844, 12.683], [3.888, 0.28, 6.526], [4.923, 3.544, 5.948], [3.419, 8.787, 9.408], [9.679, 10.195, 7.803], [6.733, 8.996, 17.352], [3.0, 1.764, 21.425], [0.275, 1.755, 21.62], [4.405, 7.005, 21.915], [3.033, 0.007, 23.376], [8.284, 0.007, 23.376], [0.296, 3.735, 18.209], [5.236, 7.402, 15.158], [0.268, 5.252, 21.624], [8.278, 3.506, 23.39], [10.441, 6.999, 16.27], [7.056, 3.411, 19.12], [9.325, 6.97, 19.844], [7.116, 5.227, 17.162], [9.651, 3.502, 21.915], [3.028, 3.504, 23.385], [0.594, 0.0, 23.434], [1.331, 8.498, 18.719], [2.992, 5.25, 21.428], [10.071, 1.789, 17.991], [8.242, 5.25, 21.43], [7.888, 5.218, 19.291], [8.251, 1.766, 21.429], [0.275, 8.75, 21.616], [6.978, 0.089, 19.537], [3.931, 7.018, 19.783], [1.742, 1.755, 23.007], [8.281, 7.003, 23.38], [2.187, 3.181, 18.47], [5.84, 7.01, 23.445], [5.951, 6.98, 17.02], [0.273, -0.177, 18.266], [1.427, 5.579, 18.587], [9.551, 3.593, 19.782], [4.404, 3.506, 21.914], [6.993, 1.758, 23.012], [5.521, 8.755, 21.623], [1.314, 1.46, 14.188], [9.514, 0.005, 19.803], [9.291, 8.734, 17.97], [6.806, 6.996, 19.078], [4.34, 3.536, 19.8], [7.759, 7.133, 15.722], [0.59, 7.003, 23.44], [8.778, 5.358, 15.865], [5.844, 0.006, 23.437], [9.656, 7.001, 21.912], [5.837, 3.506, 23.444], [7.774, 8.819, 19.358], [4.41, 0.008, 21.911], [3.029, 7.003, 23.382], [6.988, 5.255, 23.015], [5.526, 1.759, 21.622], [8.121, 1.686, 19.189], [5.518, 5.258, 21.629], [3.252, 8.866, 19.218], [2.999, 8.754, 21.427], [3.362, 5.165, 19.108], [10.574, 7.031, 18.297], [10.411, -0.182, 16.263], [1.741, 8.75, 23.007], [1.771, 7.726, 14.482], [8.251, 8.753, 21.428], [3.49, 1.745, 19.187], [0.587, 3.502, 23.441], [9.661, 0.002, 21.91], [6.991, 8.755, 23.009], [4.306, -0.056, 19.835], [4.639, 1.547, 17.569], [1.737, 5.25, 23.011], [7.436, 1.342, 17.26], [5.853, 0.233, 16.654], [9.78, 5.342, 12.227], [8.719, 9.042, 15.959], [7.178, 10.032, 14.87], [4.107, -0.198, 15.221], [2.129, 0.34, 18.628], [10.422, 1.344, 12.622], [6.04, 1.761, 15.092], [4.508, 5.479, 17.535], [3.439, 8.322, 15.431], [7.016, 7.863, 13.666], [5.923, 3.387, 17.018], [0.329, 3.554, 12.21], [9.636, 8.412, 14.171], [5.272, 5.147, 13.105], [9.398, 5.329, 17.898], [7.468, 4.398, 14.568], [10.182, 1.767, 15.69], [3.379, 1.254, 14.033], [4.237, 2.131, 12.451]]}, "run_times": ["melt and quench of 2 cells with the learned potential PET-MAD, 64 runs (163 atoms): 2,152 to 5,158 s each on 4 vCPUs (AMD EPYC, Intel Xeon).", "r²SCAN relaxation, 127 runs (163 atoms): 127 to 1,056 s each on 16 vCPUs (AMD EPYC, Intel Xeon).", "HSE06 single point, 4 runs (163 atoms): 449 to 488 s each on 16 vCPUs (AMD EPYC)."]}